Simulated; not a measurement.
{"formula": "LiZnBO3", "space_group": "P-1", "property": "refractive index and optical absorption", "method": {"name": "r²SCAN by independent particles, moved to HSE06's gap, without excitons, local fields, phonons or spin–orbit coupling", "program": "dft", "known_error": "In our tests on 54 crystals with direct gaps over 1.2 eV, it missed the refractive index measured below the gap by 3% on average, while Abbe numbers were about a quarter too high, and absorption near the edge was often only half the measured."}, "notes": ["The remaining notes are on the crystal's structure and ground state.", "The gap in r²SCAN is typically 20 to 30% too narrow, by our tests."], "structure": {"cell": {"a": 5.06, "b": 6.006, "c": 7.989, "alpha": 103.46, "beta": 89.96, "gamma": 90.47}, "sites": [["Li", "2i", 0.1733, 0.2723, 0.1029], ["Li", "2i", 0.1774, 0.9693, 0.7738], ["Zn", "2i", 0.322, 0.1551, 0.4204], ["Zn", "2i", 0.3426, 0.4618, 0.7829], ["B", "2i", 0.1737, 0.6641, 0.4133], ["B", "2i", 0.3341, 0.8368, 0.0759], ["O", "2i", 0.0983, 0.3253, 0.5988], ["O", "2i", 0.2007, 0.9965, 0.1973], ["O", "2i", 0.2004, 0.7343, 0.9273], ["O", "2i", 0.3, 0.8345, 0.5346], ["O", "2i", 0.3064, 0.4901, 0.3045], ["O", "2i", 0.4034, 0.2128, 0.9025]], "relaxed_in": "r²SCAN", "starting_structure": "a calculated one from the Materials Cloud three-dimensional crystals database, as copied in the data set Massive Atomic Diversity"}, "values": {"refractive_index_at_long_wavelengths": 1.67, "electronic_permittivity": 2.78, "refractive_index_at_589_nm": 1.68, "refractive_index_at_589_nm_by_polarisation": {"at 41° from c": 1.64, "at 28° from a": 1.7, "at 48° from b": 1.71}, "birefringence_at_long_wavelengths": 0.071, "birefringence_at_589_nm": 0.073, "abbe_number": 63, "onset_of_direct_absorption_at_1_per_μm_eV": 6.11, "onset_above_band_gap_eV": 0.57, "onset_of_direct_absorption_at_10_per_μm_eV": 7.11, "direct_absorption_at_589_nm_per_μm": 0, "efficiency_of_an_ideal_solar_cell_0.5_μm_thick_by_direct_absorption_percent": 0.0}, "ground_state": {"method": "r²SCAN", "program": "dft", "energy_above_hull_meV_per_atom": 0, "magnetic_order": "none"}, "notes_on_the_results": {"notes": ["Every transition is moved up by 1.34 eV, which makes the least direct gap 5.55 eV, as in HSE06. That is also its band gap, to within 0.02 eV.", "The transition across r²SCAN's least direct gap, at Γ, is forbidden or nearly so: its Kane energy 2|p|²/m is under 0.01 eV. The first transition at that point whose mean Kane energy is 1 eV or more lies 0.53 eV higher.", "Direct absorption that is under 1 per μm, but can still matter in a thick piece, begins at the least direct gap of 5.55 eV.", "Some polarisation reaches 1 per μm at 6.07 eV, and at 6.51 eV all of them do, a spread of 0.45 eV. The first polarisation lies at 42° from a and the last at 39° from b, 79° apart.", "Up to 13 eV, the mean ε₂, smoothed, has a peak of 3.4 at 10.3 eV.", "The onsets share the error of HSE06's gap. In our tests on crystals other than halides to which it gave 4 to 6 eV, HSE06 missed 14 measured band gaps by 0.4 eV on average, nearly always too narrow, and 28 edges of absorption by as much, either way."]}, "run_times": {"this_property": ["HSE06 single point with band energies (24 atoms, 24 k-points, bands at 6 k-points): 27 s on 16 vCPUs (AMD EPYC).", "r²SCAN single point with independent-particle optics, 2 runs (24 atoms, 72 k-points): 11 s (1 k-point for the optics, 37 empty bands) and 3.0 min (58 empty bands) on 16 vCPUs (AMD EPYC).", "Together these used 58 vCPU-minutes."]}}